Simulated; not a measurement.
{"formula": "CaAl", "space_group": "Pmmn", "property": "optical response and colour of a metal", "method": {"name": "r²SCAN", "program": "dft", "known_error": "In our tests on 21 metals, its reflectance near 633 nm missed the measured one by 4 percentage points in the median, but by 19 to 28 in copper, TiN and AuAl₂, and in an earlier test by 38 in VN."}, "notes": ["The spectrum is that of independent particles, without local fields or spin–orbit coupling. The free electrons' damping isn't calculated, but taken as 0.1 eV. The transitions between bands are smeared by 0.1 eV, and their lifetimes, which would smooth peaks and dips, are left out.", "A reflectance is a flat surface's at normal incidence, and the colour is that of its mirror reflection in daylight. They and ε are means over polarisations. The film is free-standing and has that mean ε, and the sunlight is AM1.5G. The sphere is far smaller than the wavelength, and a value for a range is a mean over photon energy.", "The lowest plasmon is taken as the first energy at which ε₁ rises through zero with an ε₂ under 2, or under 5 if that zero is sharp. The strongest peak of energy loss can lie far higher. Over 8 eV ε₁ often grazes zero, so the plasmon can be many eV wide, and another zero could have counted. Its energy hasn't been tested against measurement."], "caution": "The crystal's structure or ground state is in some doubt; see the notes after the results.", "structure": {"origin_choice": 2, "cell": {"a": 5.643, "b": 9.383, "c": 9.864}, "sites": [["Ca", "2a", 0.25, 0.25, 0.0082], ["Ca", "4e", 0.25, 0.0633, 0.4159], ["Ca", "4e", 0.25, 0.5505, 0.8083], ["Al", "2b", 0.25, 0.75, 0.5487], ["Al", "4e", 0.25, 0.6029, 0.1251], ["Al", "4f", 0.007, 0.25, 0.6859]], "relaxed_in": "r²SCAN", "starting_structure": "a guess, made by putting other elements into another crystal's structure, and relaxing or resizing it with learned potentials"}, "values": {"unscreened_plasma_energy_of_free_electrons_eV": 2.14, "least_unscreened_plasma_energy_over_polarisations_eV": 1.68, "polarisation_of_plasmon_and_onset": "along a", "lowest_plasmon_eV": 11.66, "interband_onset_eV": null, "reflectance_percent": {"450 nm": 55, "550 nm": 57, "633 nm": 59, "650 nm": 59}, "permittivity_at_633_nm": {"ε1": -5.4, "ε2": 19}, "interband_ε2": {"0.5 eV": 46, "0.75 eV": 43, "1 eV": 36, "1.25 eV": 32, "1.5 eV": 28, "2 eV": 18, "3 eV": 11, "5 eV": 4.4}, "plasmonic_quality_−ε1/ε2_at_633_nm": 0.28, "colour_CIELAB": {"L*": 80, "a*": 2, "b*": 2, "C*": 3}, "sunlight_absorbed_by_an_opaque_piece_percent": 41, "daylight_through_a_10_nm_film_percent": 27, "width_of_hyperbolic_range_eV": 0.0, "absorption_of_a_small_sphere_in_water_um2_per_um3": {"400 to 700 nm": 19, "700 to 1350 nm": 4.9}, "mean_interband_ε2_from_800_to_2500_nm": 36}, "ground_state": {"method": "r²SCAN", "program": "dft", "energy_above_hull_meV_per_atom": 0, "magnetic_order": "none"}, "notes_on_the_results": {"notes": ["The free electrons' plasma energy is 2.14 eV (2.4 along a, 2.3 along b and 1.7 along c). The plasmon is given for light polarised along a, where the crystal conducts best. That polarisation's ε₁ first rises through zero at 0.46 eV, but with an ε₂ of 69 that is too damped to count as a plasmon. The lowest zero that is sharp, or has little loss, is the plasmon at 11.66 eV.", "For light polarised along a, the ε₂ of the transitions between bands is already over 1 at 0.3 eV, the lowest energy that is looked at, so no onset is given. A clear window, in which it stays under 1 just above the plasmon, is looked for only where the plasmon lies under 5 eV.", "At 633 nm, depending on the polarisation, it reflects 60% along a, 55% along b and 62% along c, a contrast of 7 points.", "The absorption of a small sphere of it in water has no strong, clear peak between 0.5 and 5 eV, but rises to 118 μm² per μm³ by 5 eV. The sphere's plasmon needs ε₁ near −3.5 and a small ε₂.", "From 0.70 eV to 1.72 eV, ε₁ is negative for one polarisation and positive for another, and that is the widest of several such stretches. But to count as hyperbolic it has to be larger in size than ε₂ in both, and no such range is 0.05 eV wide. Within that stretch it comes nearest at 1.16 eV, where ε is −8.2 + 36i along a, 5.6 + 32i along b and 8.4 + 39i along c.", "The remaining notes are on the crystal's structure and ground state.", "Learned potentials relaxed some other structures of this formula and put them higher, and DFT didn't calculate them, so one may still be lower."]}, "run_times": {"this_property": ["r²SCAN single point with independent-particle optics (20 atoms, 128 k-points, 259 bands, k·p interpolation between the k-points): 82 s on 16 vCPUs (AMD EPYC)."]}}